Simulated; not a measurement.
{"formula": "Sc2PdAgGa4", "space_group": "Amm2", "property": "optical response and colour of a metal", "method": {"name": "r²SCAN", "program": "dft", "known_error": "In our tests on 21 metals, its reflectance near 633 nm missed the measured one by 4 percentage points in the median, but by 19 to 28 in copper, TiN and AuAl₂, and in an earlier test by 38 in VN."}, "notes": ["The spectrum is that of independent particles, without local fields or spin–orbit coupling. The free electrons' damping isn't calculated, but taken as 0.1 eV. The transitions between bands are smeared by 0.1 eV, and their lifetimes, which would smooth peaks and dips, are left out.", "A reflectance is a flat surface's at normal incidence, and the colour is that of its mirror reflection in daylight. They and ε are means over polarisations. The film is free-standing and has that mean ε, and the sunlight is AM1.5G. The sphere is far smaller than the wavelength, and a value for a range is a mean over photon energy.", "The lowest plasmon is taken as the first energy at which ε₁ rises through zero with an ε₂ under 2, or under 5 if that zero is sharp. The strongest peak of energy loss can lie far higher. Over 8 eV ε₁ often grazes zero, so the plasmon can be many eV wide, and another zero could have counted. Its energy hasn't been tested against measurement."], "structure": {"cell": {"a": 6.416, "b": 4.303, "c": 9.947}, "sites": [["Sc", "2a", 0, 0, 0], ["Sc", "2b", 0.5, 0, 0.1692], ["Pd", "2a", 0, 0, 0.2857], ["Ag", "2b", 0.5, 0, 0.8805], ["Ga", "4c", 0.1976, 0, 0.7057], ["Ga", "4c", 0.2949, 0, 0.4597]], "relaxed_in": "r²SCAN", "starting_structure": "a calculated one from the Open Quantum Materials Database"}, "values": {"unscreened_plasma_energy_of_free_electrons_eV": 3.43, "least_unscreened_plasma_energy_over_polarisations_eV": 2.48, "polarisation_of_plasmon_and_onset": "along c", "lowest_plasmon_eV": 13.89, "interband_onset_eV": null, "reflectance_percent": {"450 nm": 51, "550 nm": 54, "633 nm": 56, "650 nm": 56}, "permittivity_at_633_nm": {"ε1": -0.22, "ε2": 23}, "interband_ε2": {"0.5 eV": 41, "0.75 eV": 38, "1 eV": 37, "1.25 eV": 30, "1.5 eV": 29, "2 eV": 22, "3 eV": 14, "5 eV": 8.5}, "plasmonic_quality_−ε1/ε2_at_633_nm": 0.01, "colour_CIELAB": {"L*": 79, "a*": 0, "b*": 3, "C*": 3}, "sunlight_absorbed_by_an_opaque_piece_percent": 43, "daylight_through_a_10_nm_film_percent": 22, "width_of_hyperbolic_range_eV": 0.0, "absorption_of_a_small_sphere_in_water_um2_per_um3": {"400 to 700 nm": 14, "700 to 1350 nm": 4.7}, "mean_interband_ε2_from_800_to_2500_nm": 34}, "ground_state": {"method": "r²SCAN", "program": "dft", "energy_above_hull_meV_per_atom": 48, "magnetic_order": "none"}, "notes_on_the_results": {"notes": ["The free electrons' plasma energy is 3.43 eV (2.5 along a, 3.8 along b and 3.9 along c). The plasmon is given for light polarised along c, where the crystal conducts best. That polarisation's ε₁ first rises through zero at 0.65 eV, but with an ε₂ of 36 that is too damped to count as a plasmon. The lowest zero that is sharp, or has little loss, is the plasmon at 13.89 eV.", "For light polarised along c, the ε₂ of the transitions between bands is already over 1 at 0.3 eV, the lowest energy that is looked at, so no onset is given. A clear window, in which it stays under 1 just above the plasmon, is looked for only where the plasmon lies under 5 eV.", "At 633 nm, by axis, ε is −1.7 + 25i along a, 7.2 + 17i along b and −6.2 + 26i along c. Depending on the polarisation, it reflects 58% along a, 47% along b and 62% along c, a contrast of 16 points by the unrounded values.", "The absorption of a small sphere of it in water has no strong, clear peak between 0.5 and 5 eV, but rises to 59 μm² per μm³ by 5 eV. The sphere's plasmon needs ε₁ near −3.5 and a small ε₂.", "From 1.49 eV to 3.75 eV, ε₁ is negative for one polarisation and positive for another, and that is the widest of several such stretches. But to count as hyperbolic it has to be larger in size than ε₂ in both, and no such range is 0.05 eV wide. Within that stretch it comes nearest at 3.12 eV, where ε is −0.03 + 16i along a, 4.9 + 15i along b and −3.7 + 10i along c."]}, "run_times": {"this_property": ["r²SCAN single point with independent-particle optics (8 atoms, 480 k-points, 240-point k-mesh for the optics, 113 bands, k·p interpolation between the k-points): 2.0 min on 4 vCPUs (AMD EPYC)."]}}